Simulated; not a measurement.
{"formula": "Mo2BC", "space_group": "Cmcm", "property": "the elastic constants, and the bulk, shear and Young's moduli", "method": {"name": "small strains, starting from the crystal as relaxed in AM05", "program": "VASP 6.6.1", "run_in": "AM05", "as_run": ["VASP strained the relaxed crystal, in AM05."], "in_general": "The cell is strained slightly along each independent direction, its atoms are relaxed, and the elastic constants are read from the stresses, in the ground state's own method and magnetic order. The moduli are Hill's means for a dense polycrystal at 0 K. They say how a perfect crystal gives at first, and nothing of when it yields or breaks. Our DFT code, VASP or ABINIT gives the forces and stresses, and our own scripts fit the constants to them. Outside our DFT code they also relax the atoms, and they correct VASP's stress for its cutoff."}, "notes": ["VASP strained the relaxed crystal, in AM05."], "values": {"bulk_modulus_in_GPa": null, "shear_modulus_in_GPa": null, "Young's_modulus_in_GPa": null}, "structure": {"cell": {"a": 3.071, "b": 17.31, "c": 3.047}, "sites": [["Mo", "4c", 0, 0.072, 0.25], ["Mo", "4c", 0, 0.3147, 0.25], ["B", "4c", 0, 0.4715, 0.25], ["C", "4c", 0, 0.1915, 0.25]], "relaxed_in": "AM05", "starting_structure": "a calculated one from the Materials Project"}, "notes_on_the_results": {"notes": ["Stiffness: no result. A strained cell's calculation didn't finish."]}, "run_times": {"this_calculation": ["The learned potential PET-OMat, finite-difference Hessian to precondition DFT's relaxation (8 atoms): 10 s on 4 vCPUs (AMD EPYC).", "VASP, AM05 relaxation in a fixed cell for the elastic constants, unfinished (8 atoms, 22×22×22 k-mesh): 6.0 h on 16 vCPUs (AMD EPYC).", "Together these used 96 vCPU-hours."]}}